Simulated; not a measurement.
{"formula": "AsPO5", "space_group": "P2_12_12_1", "property": "elastic stiffness", "method": {"name": "r²SCAN, from the stresses under strains of about 1% with the atoms relaxed, at 0 K", "program": "dft", "known_error": "In our tests of r²SCAN on semiconductors and insulators without moments, the bulk modulus was typically 6% from the measured one (167 crystals), and the shear modulus 4%, mostly too high (57)."}, "notes": ["The constants are the independent ones, in Voigt's notation, with x along a and y in the plane of a and b.", "The first three moduli are a polycrystal's, as Hill's means of Reuss's and Voigt's bounds, and they give the sound speeds and the Debye temperature. The hydrostatic bulk modulus is a single crystal's, in the limit of zero pressure. The minimum conductivity is Cahill's estimate of what vibrations alone would carry in the same solid fully disordered, at high temperature, and isn't the crystal's.", "An elastically stable crystal can still have unstable vibrations.", "The remaining notes are on the crystal's structure and ground state.", "The gap in r²SCAN is typically 20 to 30% too narrow, by our tests."], "structure": {"cell": {"a": 4.549, "b": 8.181, "c": 8.471}, "sites": [["As", "4a", 0.1229, 0.1501, 0.4017], ["P", "4a", 0.1121, 0.534, 0.7828], ["O", "4a", 0.0436, 0.5037, 0.9597], ["O", "4a", 0.0886, 0.82, 0.0394], ["O", "4a", 0.1571, 0.5964, 0.2465], ["O", "4a", 0.1636, 0.0206, 0.8216], ["O", "4a", 0.2136, 0.7117, 0.7521]], "relaxed_in": "r²SCAN", "starting_structure": "a measured one from the Crystallography Open Database"}, "values": {"bulk_modulus_GPa": 120, "shear_modulus_GPa": 76.4, "young_modulus_GPa": 189, "poisson_ratio": 0.24, "elastically_stable": true, "elastic_constants_GPa": {"C11": 289, "C12": 66.3, "C13": 90.3, "C22": 128, "C23": 101, "C33": 207, "C44": 98.5, "C55": 102, "C66": 104}, "density_g_per_cm3": 3.92, "hydrostatic_bulk_modulus_GPa": 112, "bulk_modulus_bounds_GPa": [112, 127], "shear_modulus_bounds_GPa": [67.2, 85.5], "universal_anisotropy_index": 1.5, "bulk_over_shear_modulus": 1.57, "young_moduli_along_x_y_z_GPa": [244, 76.5, 122], "linear_compressibilities_along_x_y_z_per_TPa": [1.72, 6.03, 1.14], "longitudinal_sound_speed_km_per_s": 7.52, "transverse_sound_speed_km_per_s": 4.42, "mean_sound_speed_km_per_s": 4.89, "debye_temperature_K": 650, "minimum_lattice_thermal_conductivity_W_per_m_K": 1.8}, "ground_state": {"method": "r²SCAN", "program": "dft", "energy_above_hull_meV_per_atom": 0, "magnetic_order": "none"}, "notes_on_the_results": {"notes": ["The remaining notes are on the crystal's structure and ground state.", "An estimate puts this formula's other structure higher. It rests on a stored DFT result in the DFT code's r²SCAN+rVV10, shifted by a fit to the scale of the DFT code's r²SCAN. Only the shift depends on a structure that a learned potential relaxed."]}, "run_times": {"this_property": ["r²SCAN relaxation in a fixed cell for the elastic constants, 7 runs (28 atoms, 60 k-points): from 19 s (3 steps) to 41 s (7 steps) on 16 vCPUs (AMD EPYC), summing to 3.6 min."]}}